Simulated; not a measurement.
{"formula": "Sr4O(SeO3)Se2", "space_group": "Pm", "property": "effective masses", "method": {"name": "r²SCAN without spin–orbit coupling or phonons, as the bare bands' conductivity masses, averaged over each edge's carriers at 300 K", "program": "The DFT code and BoltzTraP2 26.3.1", "known_error": "In our tests against HSE06 with spin–orbit coupling, r²SCAN's mean masses were 8% off for the electrons of 12 semiconductors and 13% off for the holes of nine, which were mostly too light."}, "notes": ["A carrier's mass is the harmonic mean over directions.", "The distance to the next band is the least at one k-point, among the states within 0.1 eV of the edge.", "Coordinates of k are in the reciprocal axes of the conventional cell.", "The remaining notes are on the crystal's structure and ground state.", "The gap in r²SCAN is typically 20 to 30% too narrow, by our tests."], "values": {"electron_mass_mₑ": 0.57, "electron_masses_by_direction_mₑ": {"along b": 0.39, "along a": 0.58, "normal to the ab plane": 1.0}, "electron_density_of_states_mass_mₑ": 0.6, "effective_density_of_conduction_states_at_300_K_per_cm3": 1.2e+19, "conduction_bottom_at": "Γ", "distance_to_the_next_conduction_band_eV": 0.56, "hole_mass_mₑ": 1.0, "hole_masses_by_direction_mₑ": {"along a": 0.36, "along b": 8.1, "normal to the ab plane": 38}, "hole_density_of_states_mass_mₑ": 3.0, "effective_density_of_valence_states_at_300_K_per_cm3": 1.3e+20, "valence_top_at": "zone-boundary point k = (0, 0, 0.5)", "distance_to_the_next_valence_band_eV": 0.09}, "structure": {"cell": {"a": 4.202, "b": 9.215, "c": 6.625, "beta": 108.35}, "sites": [["Sr", "1a", 0, 0, 0], ["Sr", "1b", 0.0506, 0.5, 0.0975], ["Sr", "2c", 0.7482, 0.2758, 0.4988], ["O", "1a", 0.8819, 0, 0.5886], ["O", "1b", 0.6701, 0.5, 0.332], ["O", "2c", 0.1809, 0.1422, 0.3557], ["Se", "1a", 0.2561, 0, 0.5379], ["Se", "2c", 0.4516, 0.2586, 0.8931]], "relaxed_in": "r²SCAN", "starting_structure": "a calculated one from the Alexandria database"}, "ground_state": {"method": "r²SCAN", "program": "dft", "energy_above_hull_meV_per_atom": 116, "magnetic_order": "none"}, "run_times": {"this_property": ["r²SCAN single point with band energies (11 atoms, 40 k-points, bands at 72 k-points): 33 s on 4 vCPUs (AMD EPYC).", "r²SCAN single point with band energies, 5 runs (11 atoms, 40 k-points): from 16 s (bands at 86 k-points) to 35 s (bands at 289 k-points) on 16 vCPUs (AMD EPYC), summing to 2.3 min.", "BoltzTraP2, band interpolation and Boltzmann transport (11 atoms, 6 bands, 673 irreducible k-points): 36 s on 4 vCPUs (AMD EPYC).", "Together these used 41 vCPU-minutes."]}}